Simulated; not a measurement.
{"formula": "Cs3OsCl7", "space_group": "P4/mbm", "property": "relaxed structure and formation energy", "method": {"name": "r²SCAN+rVV10", "program": "our DFT code"}, "notes": ["A learned potential took the relaxation's first steps, and DFT finished it. No distortion of lower symmetry was looked for, except any that an order of spins or orbitals brings, so the crystal may be unstable against one.", "The values with spin–orbit coupling rest on a further run, with no atom moved and the spins started along c. All the others leave it out. In our tests on six compounds, our DFT code and VASP differed by 0.01 eV per atom on average in the coupling's effect on the formation energy.", "The hull is built from a list of measured and predicted phases of these elements, in the same method. Most of those were relaxed by a learned potential and then loosely by DFT, which in a few left the potential's cell as it was.", "In our tests the cohesive energies of 22 transition metals missed by 0.4 eV per atom on average, and a compound carries its elements' errors in proportion.", "A label such as Cs1 counts that element's sites, in the structure's order.", "The formation energy is relative to bcc Cs, hcp Os and Cl₂ molecules.", "Our list of phases has no other structure of this formula, so none was compared.", "Its gap is called direct or indirect in the zone of the magnetic cell, which is twice as large as the crystal's primitive cell and folds its bands.", "Without a U, the gap in r²SCAN+rVV10 of a compound with moments on an open d shell can be several times too narrow.", "The magnetic orders were compared without spin–orbit coupling, which is strong on Os, and can change which is lowest.", "r²SCAN+rVV10 can choose the wrong magnetic order, or give one to a crystal that really has none."], "caution": "Some of these results are doubtful; see the notes after them.", "structure": {"cell": {"a": 9.877, "c": 7.11}, "sites": [["Cs", "2a", 0, 0, 0], ["Cs", "4h", 0.1789, 0.6789, 0.5], ["Os", "2d", 0, 0.5, 0], ["Cl", "2b", 0, 0, 0.5], ["Cl", "4g", 0.1681, 0.6681, 0], ["Cl", "8k", 0.3822, 0.8822, 0.2321]], "relaxed_in": "r²SCAN+rVV10", "before_relaxation": {"source": "a calculated one from the Alexandria database", "space_group": "P4/mbm", "cell": {"a": 10.202, "c": 7.305}, "sites": [["Cs", "2a", 0, 0, 0], ["Cs", "4h", 0.18, 0.68, 0.5], ["Os", "2d", 0, 0.5, 0], ["Cl", "2b", 0, 0, 0.5], ["Cl", "4g", 0.1633, 0.6633, 0], ["Cl", "8k", 0.3853, 0.8853, 0.2285]]}}, "values": {"formation_energy_eV_per_atom": -1.662, "energy_above_hull_meV_per_atom": 36, "cohesive_energy_eV_per_atom": 3.49, "band_gap_eV": 0.46, "gap_is_direct": true, "least_direct_gap_eV": 0.46, "density_g_per_cm3": 4.01, "volume_Å3_per_atom": 31.53, "magnetic_order": "antiferromagnetic", "kind_of_order_is_decided_in_this_method": true, "net_moment_μB_per_formula_unit": 0.0, "formation_energy_with_spin_orbit_eV_per_atom": -1.672, "band_gap_with_spin_orbit_eV": 0.5, "dimensions_of_bonding": 3, "is_polar": false, "nearest_neighbours_Å": {"Os–Cl": 2.33, "Cs–Cl": 3.42}, "neighbours": {"Cs1": "6 Cl (2 at 3.56 and 4 at 3.67 Å) [CsCl₆ octahedron; 8 more Cl at 4.28 Å]", "Cs2": "10 Cl at 3.42 to 3.63 Å", "Os": "6 Cl (4 at 2.33 and 2 at 2.35 Å) [OsCl₆ octahedron]", "Cl1": "6 Cs (2 at 3.56 and 4 at 3.63 Å)", "Cl2": "1 Os at 2.35 Å and 4 Cs (2 at 3.56 and 2 at 3.67 Å)", "Cl3": "1 Os at 2.33 Å and 3 Cs (1 at 3.42 and 2 at 3.55 Å)"}, "lowest_mixture_of_other_formulas": [{"formula": "Cs2OsCl6", "space_group": "I4/mmm", "share_of_atoms": 0.818, "formation_energy_eV_per_atom": -1.555, "structure_is_by_analogy": true}, {"formula": "CsCl", "space_group": "Pm-3m", "share_of_atoms": 0.182, "formation_energy_eV_per_atom": -2.341, "structure_is_from": "the Materials Project"}], "energy_above_that_mixture_meV_per_atom": 36}, "notes_on_the_results": {"notes": ["By the formula's charges, its Os has four 5d electrons, and in an octahedron spin–orbit coupling usually leaves such an ion with no moment (J = 0). So the real crystal may well have no moments on Os, and no order of them. In our tests K₂OsBr₆ and Ba₂YIrO₆ kept their moments even with the coupling, though both are really non-magnetic (Warzanowski et al., doi:10.1103/PhysRevB.108.125120, 2023; and Hammerath et al., arXiv:1707.06027, 2017)."], "on_the_method": {"known_error": "On compounds with a large volume per atom in our tests, it missed measured formation enthalpies by 0.06 eV per atom and volumes by 1.7% on average. Its competing phases and elements may have used any of our builds. Put on one zero, their energies agreed within 0.13 meV per atom in nine of ten, but about one magnetic run in fifty ended in another state."}}, "run_times": {"relaxation_and_ground_state": ["The learned potential PET-MAD, first guess at the structure, which DFT may not use (22 atoms): 5 s on 4 vCPUs (AMD EPYC).", "Our DFT code, r²SCAN+rVV10 single point, 2 runs (22 atoms): 13 s (36 k-points, light settings) and 33 s (16 k-points, spin-polarised) on 4 vCPUs (Intel Xeon).", "Our DFT code, r²SCAN+rVV10 single point, 11 runs (spin-polarised): from 8 s (22 atoms, 36 k-points, light settings) to 47 s (44 atoms, 36 k-points) on 16 vCPUs, summing to 4.3 min.", "Our DFT code, r²SCAN+rVV10 relaxation (22 atoms, 24 k-points, spin-polarised, 5 steps): 16 s on 16 vCPUs (AMD EPYC).", "Our DFT code, r²SCAN+rVV10 single point with band energies, 3 runs (44 atoms, spin-polarised): from 35 s (36 k-points, bands at 13 k-points) to 66 s (36 k-points, bands at 30 k-points) on 16 vCPUs (Intel Xeon), summing to 2.3 min.", "Our DFT code, r²SCAN+rVV10+SOC single point with band energies (44 atoms, 8 k-points, bands at 9 k-points): 1.8 min on 16 vCPUs (Intel Xeon).", "Together these used 2.4 vCPU-hours."]}}